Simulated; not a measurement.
{"formula": "Ba2PdCuAl6", "space_group": "R-3m", "property": "plasma frequency and Fermi velocity", "method": {"name": "r²SCAN", "program": "The DFT code and BoltzTraP2 26.3.1", "known_error": "In our tests on 28 metals, its plasma frequencies missed the measured ones by 13% in the median and were mostly too high, most of all in the magnets Fe and FeSn, at 1.7 and 2.6 times the measured."}, "notes": ["BoltzTraP2 interpolated the bands from 288 irreducible k-points. The sums over the Fermi surface are at 300 K, without spin–orbit coupling. The plasma frequency is Drude's, unscreened. All electrons are taken to have one mean free path λ, which isn't calculated. Correlations that make electrons heavier are left out."], "values": {"plasma_frequency_eV": 3.17, "rms_fermi_velocity_1e5_m_per_s": 5.89, "resistivity_times_mean_free_path_1e-16_ohm_m2": 30.7, "lowest_plasma_frequency_eV": 3.07, "highest_plasma_frequency_eV": 3.35, "resistivity_times_mean_free_path_along_best_axis_1e-16_ohm_m2": 29.7, "resistivity_times_mean_free_path_along_worst_axis_1e-16_ohm_m2": 31.2}, "structure": {"cell": {"a": 6.631, "c": 17.929}, "sites": [["Ba", "6c", 0, 0, 0.2023], ["Pd", "3a", 0, 0, 0], ["Cu", "3b", 0, 0, 0.5], ["Al", "18h", 0.1314, 0.8686, 0.6179]], "relaxed_in": "r²SCAN", "starting_structure": "a calculated one from the Alexandria database"}, "ground_state": {"method": "r²SCAN", "program": "dft", "energy_above_hull_meV_per_atom": 63, "magnetic_order": "none"}, "notes_on_the_results": {"notes": ["The plasma frequency is 3.07 eV in the ab plane and 3.35 along c, with a root mean square of 3.17. On their own k-mesh, these sums have 0.25 states per eV and atom at the Fermi level.", "The resistivity times λ is 31.2 × 10⁻¹⁶ Ω m² in the ab plane and 29.7 along c, with a harmonic mean of 30.7."]}, "run_times": {"this_property": ["r²SCAN single point with band energies (10 atoms, 6×6×6 k-mesh, bands at 44 k-points): 15 s on 4 vCPUs (AMD EPYC).", "r²SCAN single point with band energies, 4 runs (10 atoms, 6×6×6 k-mesh): from 6 s (bands at 111 k-points) to 12 s (bands at 320 k-points) on 16 vCPUs (AMD EPYC), summing to 39 s.", "BoltzTraP2, band interpolation and Boltzmann transport, 3 runs (10 atoms, 4 bands): from 3 s (44 irreducible k-points) to 4 s (288 irreducible k-points) on 4 vCPUs (Intel Xeon), summing to 11 s.", "Together these used 12 vCPU-minutes."]}}